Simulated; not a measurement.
{"formula": "CaHgF5", "space_group": "C2/c", "property": "relaxed structure and formation energy", "method": {"name": "r²SCAN", "program": "dft", "known_error": "On oxides and halides in our tests, it missed measured formation enthalpies by 0.07 eV per atom and volumes by 1% on average. Its competing phases and elements may have used any of our builds. Put on one zero, their energies agreed within 0.13 meV per atom in nine of ten, but about one magnetic run in fifty ended in another state."}, "notes": ["A learned potential took the relaxation's first steps, and DFT finished it. No distortion of lower symmetry was looked for, except any that an order of spins or orbitals brings, so the crystal may be unstable against one.", "The values with spin–orbit coupling rest on a further run, with no atom moved and the spins started along c. All the others leave it out.", "The hull is built from a list of measured and predicted phases of these elements, in the same method. Most of those were relaxed by a learned potential and then loosely by DFT, which in a few left the potential's cell as it was.", "A label such as F1 counts that element's sites, in the structure's order.", "The formation energy is relative to fcc Ca, solid Hg and F₂ molecules.", "Our list of phases has no other structure of this formula, so none was compared.", "Its gap is called direct or indirect in the zone of the magnetic cell, which is twice as large as the crystal's primitive cell and folds its bands.", "r²SCAN can choose the wrong magnetic order, or give one to a crystal that really has none."], "caution": "Some of these results are doubtful; see the notes after them.", "structure": {"cell": {"a": 9.455, "b": 6.867, "c": 8.189, "beta": 115.65}, "sites": [["Ca", "4e", 0, 0.4644, 0.25], ["Hg", "4a", 0, 0, 0], ["F", "4e", 0, 0.1384, 0.25], ["F", "8f", 0.0059, 0.3167, 0.9663], ["F", "8f", 0.2382, 0.0124, 0.6243]], "relaxed_in": "r²SCAN", "before_relaxation": {"source": "a calculated one from the Alexandria database", "space_group": "C2/c", "cell": {"a": 9.564, "b": 6.992, "c": 8.272, "beta": 115.14}, "sites": [["Ca", "4e", 0, 0.4636, 0.25], ["Hg", "4a", 0, 0, 0], ["F", "4e", 0, 0.1321, 0.25], ["F", "8f", 0.0072, 0.3211, 0.9691], ["F", "8f", 0.2408, 0.0168, 0.6269]]}}, "values": {"formation_energy_eV_per_atom": -2.462, "energy_above_hull_meV_per_atom": 84, "cohesive_energy_eV_per_atom": 3.45, "band_gap_eV": 0.33, "gap_is_direct": false, "least_direct_gap_eV": 0.36, "density_g_per_cm3": 4.65, "volume_Å3_per_atom": 17.12, "magnetic_order": "antiferromagnetic", "kind_of_order_is_decided_in_this_method": true, "net_moment_μB_per_formula_unit": 0.0, "formation_energy_with_spin_orbit_eV_per_atom": -2.469, "band_gap_with_spin_orbit_eV": 0.35, "dimensions_of_bonding": 3, "is_polar": false, "nearest_neighbours_Å": {"Hg–F": 2.03, "Ca–F": 2.24}, "neighbours": {"Ca": "7 F (3 at 2.24, 2 at 2.31 and 2 at 2.56 Å) [distorted CaF₇ pentagonal bipyramid]", "Hg": "6 F (2 at 2.03, 2 at 2.20 and 2 at 2.26 Å) [HgF₆ octahedron, uneven bonds, angles 73 to 107°]", "F1": "1 Ca at 2.24 Å and 2 Hg at 2.26 Å", "F2": "1 Hg at 2.20 Å and 2 Ca at 2.31 and 2.56 Å", "F3": "1 Hg at 2.03 Å and 1 Ca at 2.24 Å"}, "shortest_distances_of_other_pairs_Å": {"Ca–Hg": 3.79}, "lowest_mixture_of_other_formulas": [{"formula": "CaF2", "space_group": "Fm-3m", "share_of_atoms": 0.375, "formation_energy_eV_per_atom": -4.245, "structure_is_from": "the Materials Project"}, {"formula": "HgF4", "space_group": "P2_1/c", "share_of_atoms": 0.357, "formation_energy_eV_per_atom": -1.067, "structure_is_from": "our own calculations"}, {"formula": "CaHg4F10", "space_group": "I4/m", "share_of_atoms": 0.268, "formation_energy_eV_per_atom": -2.14, "structure_is_by_analogy": true}], "energy_above_that_mixture_meV_per_atom": 84}, "notes_on_the_results": {"notes": ["Through its 7 F, Ca shares edges with 2 Ca and 2 Hg, and corners with 4 Hg. Through its 6 F, Hg shares edges with 2 Ca, and corners with 4 Ca and 2 Hg (Hg–F–Hg 130°).", "Spin–orbit coupling changes the gap by at most a third, and on average narrows the direct gaps by under a third of the least one, so the bands are taken not to be inverted by it.", "In r²SCAN, a gap as narrow as this crystal's is often half the real one, or less."]}, "run_times": {"relaxation_and_ground_state": ["The learned potential PET-MAD, first guess at the structure, which DFT may not use (14 atoms): 15 s on 4 vCPUs (AMD EPYC).", "r²SCAN single point, 2 runs (14 atoms): 15 s (128 k-points, light settings) and 20 s (45 k-points, spin-polarised) on 4 vCPUs (Intel Xeon).", "r²SCAN single point, 10 runs (spin-polarised): from 9 s (14 atoms, 128 k-points, light settings) to 82 s (28 atoms, 192 k-points) on 16 vCPUs (Intel Xeon), summing to 5.6 min.", "r²SCAN relaxation, 2 runs (spin-polarised): 81 s (14 atoms, 180 k-points, 9 steps) and 4.6 min (28 atoms, 192 k-points, 6 steps) on 16 vCPUs (Intel Xeon).", "r²SCAN single point with band energies, 4 runs (28 atoms, spin-polarised): from 28 s (30 k-points, bands at 15 k-points) to 4.7 min (192 k-points, bands at 187 k-points) on 16 vCPUs (Intel Xeon), summing to 10 min.", "r²SCAN+SOC single point with band energies, 2 runs (28 atoms, 30 k-points): 74 s (with a search for the band edges over many further k-points) and 1.7 min (bands at 15 k-points) on 16 vCPUs (Intel Xeon).", "Together these used 6.6 vCPU-hours."]}}